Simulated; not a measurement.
{"formula": "Ni3P", "space_group": "I-4", "property": "pair of antisites", "of": {"defect": "Ni and P on each other's sites", "charge": 0}, "method": {"name": "r²SCAN supercell, relaxed in a fixed cell", "program": "dft", "known_error": "It wasn't checked against measurement; in seven tests a larger cell changed it by up to 0.34 eV, and may change it by more where the two atoms aren't neighbours or leave their sites."}, "notes": ["Two nearby atoms of unlike elements, from among Ni and P, were exchanged in a supercell of 96 atoms that repeats every 9.9 Å, and all atoms were relaxed in the fixed cell.", "An element's sites are numbered in the order in which the structure lists them."], "values": {"energy_to_exchange_two_nearby_atoms_eV": 1.96}, "structure": {"cell": {"a": 8.866, "c": 4.328}, "sites": [["Ni", "8g", 0.0327, 0.1344, 0.2264], ["Ni", "8g", 0.0768, 0.6118, 0.0084], ["Ni", "8g", 0.1675, 0.7204, 0.4953], ["P", "8g", 0.0487, 0.2149, 0.7309]], "relaxed_in": "r²SCAN", "starting_structure": "a measured one from the Crystallography Open Database"}, "ground_state": {"method": "r²SCAN", "program": "dft", "energy_above_hull_meV_per_atom": 0, "magnetic_order": "none"}, "notes_on_the_results": {"notes": ["The cheapest pair is Ni2–P (2.19 Å), whose exchange takes 1.96 eV.", "The mean distance to the atoms that were nearest to each site goes from 2.28 to 2.44 Å with P on Ni2's site (2 Ni and 1 P, which end at 2.08 to 3.08 Å) and from 2.26 to 2.35 Å with Ni on P's site (8 Ni and 1 P, which end at 2.08 to 2.46 Å). The distances that shorten by 0.4 Å or more, to under 3.6 Å, are 1 Ni–P from 2.70 to 2.16 Å, 1 Ni–P from 2.78 to 2.36 Å, 1 Ni–P from 2.89 to 2.38 Å and 1 P–P from 3.82 to 3.32 Å. One P atom moves by 0.8 Å.", "A learned potential (PET-OMat) gave DFT its first guesses, and found no other low minimum by pushing the atoms around this pair, leaving aside any in which it goes back. Also relaxed: Ni2–P (2.25 Å), 0.22 eV higher; Ni3–P (2.19 Å), 0.91 eV higher. That comparison is only on the relaxation's coarser k-points. Further pairs were relaxed only with that potential, which puts Ni3–P (2.25 Å), Ni1–P (2.26 Å), Ni3–P (2.31 Å) and 2 more higher, though it can misrank them. The relaxation kept any symmetry that the pair has, which may be all that stops its atoms from going back."]}, "run_times": {"this_property": ["The learned potential PET-OMat, relaxations of a supercell with an antisite pair (96 atoms, 8 defect positions): 41 s on 16 vCPUs (AMD EPYC).", "r²SCAN relaxation in a fixed cell, 5 runs (96 atoms, 18 k-points): from 3.0 min (4 steps) to 6.0 min (spin-polarised, 4 steps) on 16 vCPUs (AMD EPYC), summing to 21 min.", "r²SCAN single point, 7 runs: from 79 s (16 atoms, 1,050 k-points) to 16 min (96 atoms, 175 k-points) on 16 vCPUs (AMD EPYC), summing to 50 min.", "r²SCAN single point (16 atoms, 108 k-points): 25 s on 4 vCPUs (AMD EPYC 9R45).", "Together these used 19 vCPU-hours.", "Its runs, timed or not, include those on the perfect crystal."]}}